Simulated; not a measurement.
{"formula": "Ag4MnSe4", "space_group": "I-42m", "property": "Bader charges", "method": {"name": "r²SCAN, with Bader's analysis of the density", "program": "our DFT code", "known_error": "In our tests on over 100 crystals, our DFT code's and VASP's mean charges of an element differed by 0.01 e in the median, and by about 0.3 e at most, in perchlorates, where our DFT code's match a calculation with all the electrons."}, "notes": ["A Bader charge is not an oxidation state: in a salt it's usually smaller, and in an alloy it also counts how the atoms share the space.", "Our own script averages the atoms' charges, and gives any maximum of the density on a bond between two like atoms of a non-metal or metalloid to those atoms.", "Electrons between the atoms, as in an electride, count as an atom's unless the density has a maximum there.", "The remaining notes are on the crystal's structure and ground state.", "r²SCAN can give a metal moments that are too large, or that the real one lacks, and can choose the wrong order."], "values": {"mean_charges_e": {"Ag": 0.32, "Mn": 1.05, "Se": -0.58}, "mean_basin_volumes_Å3": {"Ag": 20.5, "Mn": 12.0, "Se": 27.1}}, "structure": {"cell": {"a": 6.076, "c": 10.967}, "sites": [["Ag", "4c", 0, 0.5, 0], ["Ag", "4e", 0, 0, 0.369], ["Mn", "2a", 0, 0, 0], ["Se", "8i", 0.2037, 0.2037, 0.1477]], "relaxed_in": "r²SCAN", "starting_structure": "a calculated one from the Alexandria database"}, "ground_state": {"method": "r²SCAN", "program": "our DFT code", "energy_above_hull_meV_per_atom": 82, "magnetic_order": "ferromagnetic"}, "run_times": {"this_property": ["Our DFT code, r²SCAN single point with Bader charges (9 atoms, 432 k-points, spin-polarised): 2.3 min on 4 vCPUs (AMD EPYC)."]}}